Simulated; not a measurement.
{"formula": "Sr6Bi3P", "space_group": "P2_1/c", "property": "electric field gradients and quadrupole couplings", "method": {"name": "r²SCAN+rVV10", "program": "dft", "known_error": "In our tests on 74 crystals, 83 quadrupole couplings of various elements lay typically 10% from the measured ones, and within 25% four times in five, though small ones can be far off."}, "notes": ["The gradients are for atoms at rest. Vzz is the tensor's principal value of largest size. A coupling is the size of eQVzz/h, for the isotope's tabulated quadrupole moment Q (Stone, IAEA, INDC(NDS)-0833, 2021, and for Bi arXiv:2503.19488). A site's number counts its element's sites in the structure's order. The gradients are calculated with harder PAW data than usual, which can change the gradients at elements other than Bi by about a tenth.", "Spin–orbit coupling is left out, which can move the gradients at and beside Bi. In our tests it moved some heavy elements' by next to nothing, and Bi's in Bi₂Se₃ by over half.", "The remaining notes are on the crystal's structure and ground state.", "The ground state's two gaps alone don't show whether spin–orbit coupling has inverted the bands.", "Without spin–orbit coupling, the gap in r²SCAN+rVV10 of a compound of Pb, Bi or Po can be far wider than the real one, as it is in PbTe and Bi₂Te₃.", "With spin–orbit coupling a gap in r²SCAN+rVV10 is usually too narrow, unless the bands are inverted, so it needn't be nearer the real one than the gap without."], "caution": "Some of these results are doubtful; see the notes after them.", "values": {"sites": {"Sr1": {"Vzz_1e21_V_per_m2": -8.27, "asymmetry": 0.43, "isotope": "87Sr", "quadrupole_coupling_size_MHz": 61.0, "highest_NQR_line_MHz": 10.0}, "Sr2": {"Vzz_1e21_V_per_m2": -8.36, "asymmetry": 0.4, "isotope": "87Sr", "quadrupole_coupling_size_MHz": 61.6, "highest_NQR_line_MHz": 10.1}, "Sr3": {"Vzz_1e21_V_per_m2": 7.85, "asymmetry": 0.57, "isotope": "87Sr", "quadrupole_coupling_size_MHz": 57.9, "highest_NQR_line_MHz": 9.39}, "Bi1": {"Vzz_1e21_V_per_m2": 19.8, "asymmetry": 0.69, "Vzz_axis": "at 51° to its shortest bond (to Sr)", "isotope": "209Bi", "quadrupole_coupling_size_MHz": 202, "highest_NQR_line_MHz": 32.3}, "Bi2": {"Vzz_1e21_V_per_m2": -13.5, "asymmetry": 0.57, "Vzz_axis": "at 16° to its shortest bond (to Sr)", "isotope": "209Bi", "quadrupole_coupling_size_MHz": 138, "highest_NQR_line_MHz": 22.4}, "P": {"Vzz_1e21_V_per_m2": 1.65, "asymmetry": 0.84}}}, "structure": {"cell": {"a": 8.052, "b": 8.641, "c": 13.958, "beta": 124.85}, "sites": [["Sr", "4e", 0.1342, 0.1791, 0.4374], ["Sr", "4e", 0.2561, 0.7014, 0.4299], ["Sr", "4e", 0.3984, 0.0655, 0.2611], ["Bi", "2a", 0, 0, 0], ["Bi", "4e", 0.2228, 0.078, 0.7478], ["P", "2d", 0.5, 0, 0.5]], "relaxed_in": "r²SCAN+rVV10", "starting_structure": "a calculated one from the Alexandria database"}, "ground_state": {"method": "r²SCAN+rVV10", "program": "dft", "energy_above_hull_meV_per_atom": 54, "magnetic_order": "none"}, "notes_on_the_results": {"notes": ["By Löwdin's projections, Bi1's p orbital along the axis of Vzz holds 1.34 electrons, and the two across it 1.37 each on average; Bi2's p orbital along the axis of Vzz holds 1.36 electrons, and the two across it 1.34 each on average. These counts move charge from anions to cations, so they compare only between sites with like neighbours, and to about 0.03 electron. In our tests an imbalance of under 0.2 electron followed the gradient poorly.", "Where the asymmetry is near 1, Vzz's sign and axis say little."]}, "run_times": {"this_property": ["r²SCAN+rVV10 single point with electric field gradients (20 atoms, 60 k-points, 800 eV cutoff): 61 s on 16 vCPUs (AMD EPYC).", "r²SCAN+rVV10 single point (20 atoms, 60 k-points): 32 s on 16 vCPUs (AMD EPYC).", "Together these used 25 vCPU-minutes."]}}